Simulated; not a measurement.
{"formula": "Ga2SnO4", "space_group": "Ama2", "property": "large polarons", "method": {"name": "r²SCAN, by Fröhlich's model and Feynman's solution of it, from the band masses, the Born charges and the vibrations at Γ", "program": "dft", "known_error": "In our tests on six simple semiconductors and halides, the electrons' coupling lay within 20% of the value that follows from measurements in five (listed by Devreese, arXiv:cond-mat/0004497) and was half of it in CuCl (whose measured phonon we took from memory), and holes, edges of d or f bands and compounds of Pb, Bi or Po weren't tested."}, "notes": ["Spin–orbit coupling is left out. Where an edge is made of the levels of Sn, other than s levels, it can change that carrier's mass severalfold, and the other values change with the mass.", "Masses are in electron masses, at the polar phonons' energy from each band edge, and α is the Fröhlich coupling. The model leaves out short-range forces, which can trap a carrier whatever its α.", "Here k is in the reciprocal vectors of the cell that is given.", "The remaining notes are on the crystal's structure and ground state.", "The gap in r²SCAN is typically 20 to 30% too narrow, by our tests."], "caution": "Some of these results are doubtful; see the notes after them.", "structure": {"cell": {"a": 8.456, "b": 9.568, "c": 5.162}, "sites": [["Ga", "8c", 0.0514, 0.1704, 0], ["Sn", "4b", 0.25, 0.0469, 0.4752], ["O", "4a", 0, 0, 0.1324], ["O", "4b", 0.25, 0.1855, 0.158], ["O", "8c", 0.07, 0.1895, 0.647]], "relaxed_in": "r²SCAN", "starting_structure": "a calculated one, made by putting other elements into a structure from the Materials Project or the Crystallography Open Database and relaxing it with the learned potential PET-OMat"}, "values": {"electron_frohlich_coupling": null, "electron_polaron_binding_meV": null, "electron_polaron_mass_m_e": null, "hole_frohlich_coupling": null, "hole_polaron_binding_meV": null, "hole_polaron_mass_m_e": null, "mean_longitudinal_polar_phonon_meV": 42}, "ground_state": {"method": "r²SCAN", "program": "dft", "energy_above_hull_meV_per_atom": 69, "magnetic_order": "none"}, "notes_on_the_results": {"notes": ["ε∞ is 3.93 and ε₀ is 15.0, and 1/ε∞ − 1/ε₀, as a mean over directions, is 0.182. The longitudinal polar modes that screen most lie between 14 and 89 meV. One mean stands for them only roughly.", "Electrons, at Γ: the conductivity mass is 0.82, and α uses ⟨√m⟩² = 0.87. Summed over the polar modes, α is 3.35, and with a mean phonon of 42 meV the length √(ħ/2mω) is 10.2 Å. The polaron is bound by 148 meV, and its mass is 1.8. None of these numbers for the electrons counts as a value, since in r²SCAN another valley at the zone-boundary point k = (0, 0.5, 0.5), or a flat stretch of the band, lies within 0.05 eV of their edge, and the model leaves that out.", "Holes, at the zone-boundary point k = (0, 0.5, 0.5): the conductivity mass is 2.2, and α uses ⟨√m⟩² = 3.8. Summed over the polar modes, α is 7.19, and with a mean phonon of 42 meV the length √(ħ/2mω) is 4.9 Å. The polaron is bound by 354 meV, and its mass is 1500. With the band's anisotropy, the coupling is taken to add to the polaron's mass as α = 14.51 would in a round band. By direction and band, the masses run from about 0.64 to 54 or more, so one mass stands for them only roughly. The polaron's binding and mass are unsure, since so strongly coupled a carrier may well trap itself and hop, which a large polaron's model doesn't describe. None of these numbers for the holes counts as a value, since in r²SCAN another valley at Γ, or a flat stretch of the band, lies within 0.05 eV of their edge, and the model leaves that out."]}, "run_times": {"this_property": ["r²SCAN DFPT Γ-point phonons, permittivity and Born charges with their ground state (14 atoms, 48 k-points, further k-points of its own for the field's response): 34 s on 16 vCPUs (AMD EPYC).", "r²SCAN single point with band energies, 6 runs (14 atoms, 48 k-points): from 9 s (bands at 4 k-points) to 21 s (bands at 56 k-points) on 4 vCPUs (AMD EPYC), summing to 76 s.", "r²SCAN single point with band energies (14 atoms, 48 k-points, bands at 105 k-points): 13 s on 16 vCPUs (AMD EPYC).", "Together these used 18 vCPU-minutes."]}}